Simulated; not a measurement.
{"formula": "Ca2ScPt2", "space_group": "C2/c", "property": "electric field gradients and quadrupole couplings", "method": {"name": "r²SCAN", "program": "dft", "known_error": "These runs use's own PAW data, which differ from the ground state's."}, "notes": ["The gradients are for atoms at rest. Vzz is the tensor's principal value of largest size. A coupling is the size of eQVzz/h, for the isotope's tabulated quadrupole moment Q (Stone, IAEA, INDC(NDS)-0833, 2021).", "Spin–orbit coupling is left out, which can move the gradients at and beside Pt. In our tests it moved some heavy elements' by next to nothing, and Bi's in Bi₂Se₃ by over half.", "We haven't compared a gradient at Pt with measurement, so the known error doesn't cover it."], "caution": "Some of these results are doubtful; see the notes after them.", "values": {"sites": {"Ca": {"Vzz_1e21_V_per_m2": -2.25, "asymmetry": 0.75, "isotope": "43Ca", "quadrupole_coupling_size_MHz": 2.22, "highest_NQR_line_MHz": 0.447}, "Sc": {"Vzz_1e21_V_per_m2": -5.06, "asymmetry": 0.79, "isotope": "45Sc", "quadrupole_coupling_size_MHz": 26.9, "highest_NQR_line_MHz": 5.38}, "Pt": {"Vzz_1e21_V_per_m2": 19.7, "asymmetry": 0.6, "Vzz_axis": "at 33° to its shortest bond (to Sc)"}}}, "structure": {"cell": {"a": 11.142, "b": 5.986, "c": 7.392, "beta": 101.86}, "sites": [["Ca", "8f", 0.1509, 0.1249, 0.1446], ["Sc", "4e", 0, 0.5765, 0.25], ["Pt", "8f", 0.1444, 0.3513, 0.5086]], "relaxed_in": "r²SCAN", "starting_structure": "a calculated one from the Alexandria database"}, "ground_state": {"method": "r²SCAN", "program": "dft", "energy_above_hull_meV_per_atom": 55, "magnetic_order": "none"}, "notes_on_the_results": {"notes": ["By Löwdin's projections in the DFT code, Pt's d orbitals hold 9.13 electrons, and dxy + dx²−y² − (dxz + dyz)/2 − dz² is +0.01, with z along the axis of Vzz. These counts move charge from anions to cations, so they compare only between sites with like neighbours, and to about 0.03 electron. A positive imbalance makes Vzz more positive, but uneven p orbitals, which aren't counted, often outweigh it.", "The gradient at Pt is what is left of large parts that cancel.", "At Ca and Sc, a coarser mesh of k-points may change the gradient by up to a quarter, or by 0.04 × 10²¹ V/m² where it is small."]}, "run_times": {"this_property": ["r²SCAN single point with electric field gradients (10 atoms, 1,920 k-points): 57 s on 16 vCPUs (Intel Xeon).", "r²SCAN single point with electric field gradients on a coarser k-mesh as a check (10 atoms, 972 k-points): 2.5 min on 4 vCPUs (Intel Xeon).", "r²SCAN single point (10 atoms, 392 k-points): 19 s on 16 vCPUs (AMD EPYC).", "Together these used 30 vCPU-minutes."]}}